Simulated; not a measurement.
{"title": "The residual resistivity of CuAl2 (θ phase) with W on sites of Al, 2.9 for each 100 of all its sites, which is 4% of its Al sites", "composition, at.%": {"Cu": 33.3, "Al": 63.8, "W": 2.9}, "the perfect crystal": "CuAl2 (θ phase), I4/mcm (140)", "series": ["The residual resistivity of CuAl2 (θ phase) with W on sites of Al", "The residual resistivity of CuAl2 (θ phase) with defects, about 3 for each 100 of all the crystal's sites", "The residual resistivity of aluminides with W on sites of Al, about 3 for each 100 of all the crystal's sites"], "method": "The Kubo–Greenwood formula, summed by our own script on the levels and velocities of plane-wave PAW DFT in VASP 6.6.1, in r²SCAN, PBEsol and LDA, all on structures that PBEsol relaxed at 400 eV on 2×2×2 k-points. Each method has one self-consistent run on each cell, on 8 other inequivalent k-points, at 400 eV, with a Gaussian smearing of 0.1 eV and the PBE PAW datasets Al, Cu and W. The runs have no spin, and no moments were tried. A periodic cell conducts perfectly by itself, so each one's conductivity, as a mean over directions, was summed with an added scattering rate η of 0.1 to 0.5 eV (a Lorentzian's half width), and fitted to 1/(ρ + aη) + cη. The result is the cells' mean ρ, and the extrapolation is our own. The atoms are at rest, so it leaves out phonons, as well as grain boundaries, surfaces, spin–orbit coupling and localisation beyond the cell.", "structures found by": "Three supercells of different shapes each had 70 Cu and 140 Al sites. In each, 6 random Al atoms were replaced by W. Each cell was shaken and relaxed on the learned potential PET-MAD, and PBEsol then relaxed its atoms and its cell. The disorder is frozen in, and wasn't annealed. We didn't calculate whether the crystal would hold so much, or would hold it in this form, so a real film may instead have other defects, clusters or a second phase.", "our tests": "We compared about 680 of our results with about 3 defects for each 100 sites, in PBEsol, with the dilute limit by another method and program, which they needn't match exactly. In hosts with ample carriers, about 530 defects with no spin gave a median of 0.99 times that limit, with four fifths between 0.78 and 1.22 times, and all between 0.3 and 2.5. Another 70 weak scatterers, whose limit is under 5 µΩ·cm, gave 0.8 to 2.3 times, and 34 that were run with spin 0.2 to 1.9. In semimetals and other hosts with few carriers, 46 gave 0.1 to 3.3 times. That leaves out the cases that we call unresolved and ten whose guests lay in another place, and no larger amount was compared. The functionals share these errors, so their spread is no bound on them.", "lab check": "This method narrowly passed its lab check on crystals. r²SCAN (or PBEsol, for three with moments) was off by a factor of 1.32 on average, where our limit for passing is 1.35, against the measured residual resistivities of 21 crystals with 2 to 26% of vacancies or solutes. It gave 0.6 to 1.3 times the measured value, but 3.5 times for one nitride whose perfect crystal is unstable. It put in the right order all ten pairs that differ only in amount, and whose measured values differ by over 20%. None had interstitials or exchanged atoms, and none was of NiAl, TiN, Ru, Mo, Rh or Ir.", "results": {"r²SCAN": {"the residual resistivity, in µΩ·cm": 48.7, "the same from each cell alone, µΩ·cm": [54.1, 45.2, 46.6], "the same from η of 0.2 to 0.6 eV, µΩ·cm": 49.8, "the same for the perfect crystal, which should give zero, µΩ·cm": 0.8, "states at the Fermi level, per eV and atom": 0.33, "the perfect crystal's states there": 0.29}, "PBEsol": {"the residual resistivity, in µΩ·cm": 47.1, "the same from each cell alone, µΩ·cm": [51.7, 44.1, 45.4], "the same from η of 0.2 to 0.6 eV, µΩ·cm": 48.1, "the same for the perfect crystal, which should give zero, µΩ·cm": 0.7, "states at the Fermi level, per eV and atom": 0.36, "the perfect crystal's states there": 0.31}, "LDA": {"the residual resistivity, in µΩ·cm": 46.6, "the same from each cell alone, µΩ·cm": [51.0, 43.9, 45.0], "the same from η of 0.2 to 0.6 eV, µΩ·cm": 47.6, "the same for the perfect crystal, which should give zero, µΩ·cm": 0.7, "states at the Fermi level, per eV and atom": 0.36, "the perfect crystal's states there": 0.31}}, "the methods' range, as % of their mean": 4, "the resistivity over the number of defects for each 100 of all the sites, µΩ·cm": {"r²SCAN": 17, "PBEsol": 16, "LDA": 16}, "each element's rough share of the states at the Fermi level within the atoms' spheres, in r²SCAN, %": {"Cu": 45, "Al": 34, "W": 21}, "the relaxed cells, in PBEsol": {"density, g/cm³": 5.05, "the perfect crystal's density, g/cm³": 4.49, "swelling over the perfect crystal with as many sites, % by volume (unsure by 0.5 points or more)": -0.9, "the largest principal strain of any cell against the perfect crystal, at equal volumes, % (unsure by up to 2 points)": 0.9, "rms move of the atoms from their sites, Å": 0.11, "shortest and typical distance from an atom of the first element to the nearest of the second, Å": {"W–W": [3.29, 4.98], "W–Cu": [2.64, 2.67], "W–Al": [2.54, 2.58], "Cu–Cu": [2.34, 2.38], "Cu–Al": [2.45, 2.52], "Al–Al": [2.59, 2.7]}}, "the first cell": {"vectors, Å": [[-12.011, -6.009, 4.75], [-6.0, 11.992, -4.769], [-3.031, -9.023, -11.957]], "atoms, Å": [["Al", -16.03, -6.99, -7.2], ["Al", -16.11, -5.04, -9.56], ["Al", -17.13, -3.95, -7.24], ["Al", -14.16, 0.85, -11.94], ["Al", -12.98, -3.98, -9.6], ["Al", -12.89, -2.16, -11.99], ["Al", -14.16, -1.01, -9.59], ["Al", -5.12, -8.07, -9.56], ["Al", -10.08, -1.11, -12.04], ["Al", -10.07, 0.83, -14.31], ["Al", -11.18, 2.02, -11.93], ["Al", -14.12, -5.06, -7.17], ["Al", -12.93, -9.87, -4.84], ["Al", -12.95, -8.02, -7.2], ["Al", -14.05, -6.95, -4.82], ["Al", -11.07, -2.06, -9.56], ["Al", -10.02, -5.06, -9.55], ["Al", -11.05, -3.98, -7.2], ["Al", -8.21, 0.85, -11.92], ["Al", -6.86, -3.94, -9.56], ["Al", -6.97, -2.13, -11.9], ["Al", -8.1, -0.92, -9.56], ["Al", -7.83, -4.83, -7.2], ["Al", -13.02, 2.0, -9.56], ["Al", -7.06, -8.01, -7.2], ["Al", -8.11, -6.99, -4.84], ["Al", -5.03, -2.06, -9.51], ["Al", -3.95, -6.84, -7.19], ["Al", -3.98, -4.98, -9.48], ["Al", -10.97, -7.94, -4.95], ["Al", -16.14, -1.08, -7.35], ["Al", -16.05, 0.89, -9.58], ["Al", -17.1, 2.0, -7.15], ["Al", -14.19, 0.87, -7.17], ["Al", -13.0, -3.96, -4.79], ["Al", -13.03, -2.08, -7.2], ["Al", -14.14, -0.97, -4.79], ["Al", -11.1, 3.93, -9.57], ["Al", -10.01, -0.91, -7.17], ["Al", -10.03, 0.98, -9.57], ["Al", -11.09, 2.05, -7.19], ["Al", -2.03, -4.89, -7.04], ["Al", -7.02, 2.06, -9.59], ["Al", -19.0, -2.05, -7.26], ["Al", -8.08, 5.14, -9.57], ["Al", -11.09, -2.06, -4.79], ["Al", -9.94, -6.95, -2.46], ["Al", -9.97, -5.07, -4.86], ["Al", -11.02, -3.93, -2.44], ["Al", -8.1, 1.0, -7.17], ["Al", -6.87, -3.94, -4.82], ["Al", -6.98, -1.98, -7.17], ["Al", -8.06, -0.9, -4.78], ["Al", -17.07, -2.07, -4.82], ["Al", -4.05, -0.99, -7.19], ["Al", -16.0, -5.07, -4.83], ["Al", -5.09, 2.09, -7.19], ["Al", -5.02, -2.08, -4.86], ["Al", -9.91, 5.12, -7.2], ["Al", -3.97, -4.93, -4.87], ["Al", -4.99, -3.99, -2.39], ["Al", -14.07, -5.1, -2.38], ["Al", -12.9, -8.05, -2.39], ["Al", -13.9, -7.0, -0.01], ["Al", -10.92, -7.92, -0.03], ["Al", -15.99, -1.01, -2.41], ["Al", -16.02, 0.99, -4.81], ["Al", -17.08, 1.99, -2.44], ["Al", -8.03, -5.07, -2.41], ["Al", -12.97, 2.02, -4.79], ["Al", -12.97, 3.94, -7.21], ["Al", -14.04, 5.03, -4.81], ["Al", -14.09, 0.92, -2.39], ["Al", -12.91, -3.95, -0.04], ["Al", -12.99, -2.08, -2.42], ["Al", -14.06, -0.99, -0.01], ["Al", -11.07, 3.91, -4.79], ["Al", -9.96, -0.95, -2.43], ["Al", -10.03, 0.93, -4.82], ["Al", -11.12, 2.0, -2.39], ["Al", -7.94, 7.03, -7.28], ["Al", -7.01, 2.08, -4.73], ["Al", -7.02, 4.01, -7.17], ["Al", -7.96, 4.96, -4.57], ["Al", -11.0, -2.03, -0.03], ["Al", -15.89, 5.07, -2.36], ["Al", -9.91, -5.02, -0.04], ["Al", -10.97, -3.95, 2.4], ["Al", -8.0, 0.94, -2.41], ["Al", -6.93, -3.98, -0.02], ["Al", -6.93, -2.08, -2.44], ["Al", -8.03, -0.94, -0.05], ["Al", -5.06, 3.91, -4.7], ["Al", -3.93, -0.98, -2.4], ["Al", -3.89, 0.86, -4.81], ["Al", -4.93, 1.94, -2.39], ["Al", -1.98, 0.9, -2.4], ["Al", -7.05, 7.89, -4.67], ["Al", -6.92, 9.9, -7.19], ["Al", -2.06, -1.01, -0.02], ["Al", -14.0, 6.98, -2.39], ["Al", -13.02, 2.01, -0.01], ["Al", -12.97, 3.94, -2.35], ["Al", -17.11, -3.98, -11.9], ["Al", -5.03, -2.07, 0.0], ["Al", -9.95, 4.93, -2.4], ["Al", -9.86, 6.89, -4.72], ["Al", -10.99, 7.95, -2.37], ["Al", -14.12, -5.12, -11.98], ["Al", -12.9, -9.89, -9.6], ["Al", -9.98, 0.92, 0.0], ["Al", -14.12, -6.93, -9.57], ["Al", -7.01, 2.04, -0.05], ["Al", -10.99, -4.08, -12.15], ["Al", -17.16, 3.81, -0.01], ["Al", -3.99, 4.88, -2.36], ["Al", -15.99, 0.88, -0.04], ["Al", -8.18, -1.05, -14.34], ["Al", -10.98, -7.92, -9.44], ["Al", -16.08, -1.09, -11.84], ["Al", -9.92, -11.08, -9.59], ["Al", -11.08, -9.95, -7.19], ["Al", -8.13, -5.14, -12.0], ["Al", -7.04, -9.99, -9.55], ["Al", -3.93, 0.89, 0.0], ["Al", -8.13, -6.95, -9.55], ["Al", -17.14, -8.16, -9.56], ["Al", -3.95, -7.01, -11.92], ["Al", -12.9, -2.09, 2.38], ["Al", -5.02, -4.03, -11.95], ["Al", -14.08, -11.05, -7.21], ["Al", -19.14, -4.12, -9.56], ["Al", -18.97, -2.07, -11.93], ["Al", -20.12, -1.03, -9.61], ["Cu", -18.13, -6.12, -8.37], ["Cu", -6.05, -0.01, -10.76], ["Cu", -14.99, -3.08, -10.78], ["Cu", -15.05, -3.06, -8.39], ["Cu", -12.1, -0.03, -13.12], ["Cu", -12.06, -0.05, -10.73], ["Cu", -15.02, -9.0, -6.03], ["Cu", -14.95, -8.95, -3.64], ["Cu", -12.08, -5.97, -8.37], ["Cu", -12.05, -5.97, -6.0], ["Cu", -8.99, -3.06, -10.7], ["Cu", -9.04, -2.93, -8.37], ["Cu", -9.03, -9.07, -6.0], ["Cu", -15.07, 2.94, -8.37], ["Cu", -5.99, -6.03, -8.41], ["Cu", -5.99, -6.05, -5.98], ["Cu", -18.15, 0.03, -8.41], ["Cu", -18.03, -0.04, -6.0], ["Cu", -15.05, -3.01, -5.99], ["Cu", -15.03, -3.06, -3.59], ["Cu", -12.09, -0.03, -8.36], ["Cu", -12.09, -0.02, -5.98], ["Cu", -9.05, 3.04, -10.78], ["Cu", -9.03, 3.04, -8.39], ["Cu", -12.01, -5.99, -3.6], ["Cu", -11.95, -5.93, -1.23], ["Cu", -9.05, -2.92, -5.98], ["Cu", -8.97, -3.03, -3.64], ["Cu", -6.05, 0.06, -8.37], ["Cu", -6.04, 0.1, -5.97], ["Cu", -6.01, -6.01, -3.6], ["Cu", -11.95, 5.98, -5.97], ["Cu", -2.94, -2.89, -5.97], ["Cu", -3.0, -2.97, -3.58], ["Cu", -5.98, 5.96, -8.38], ["Cu", -6.0, 5.95, -5.97], ["Cu", -14.96, 3.0, -6.0], ["Cu", -14.97, 2.99, -3.57], ["Cu", -15.05, -3.05, -1.2], ["Cu", -2.91, 2.93, -3.59], ["Cu", -12.06, -0.03, -3.6], ["Cu", -12.03, -0.05, -1.21], ["Cu", -9.04, 3.04, -5.99], ["Cu", -9.09, 2.9, -3.6], ["Cu", -11.92, -5.95, 1.19], ["Cu", -11.96, -6.06, 3.57], ["Cu", -8.96, -2.99, -1.25], ["Cu", -8.95, -2.97, 1.15], ["Cu", -5.96, -0.06, -3.62], ["Cu", -5.96, -0.07, -1.22], ["Cu", -8.99, 8.96, -5.96], ["Cu", -9.05, 9.0, -3.57], ["Cu", -15.06, 2.98, -1.19], ["Cu", -18.1, -6.13, -10.77], ["Cu", -12.01, 5.95, -3.6], ["Cu", -12.01, 5.95, -1.2], ["Cu", -12.01, 0.0, 1.18], ["Cu", -15.02, -9.02, -8.41], ["Cu", -9.09, 2.89, -1.2], ["Cu", -12.06, -6.02, -10.78], ["Cu", -5.93, 5.93, -3.56], ["Cu", -8.95, -3.09, -13.11], ["Cu", -11.99, -11.98, -8.42], ["Cu", -12.09, -11.98, -6.02], ["Cu", -9.05, -9.0, -10.8], ["Cu", -9.04, -9.03, -8.38], ["Cu", -2.92, 2.92, -1.19], ["Cu", -6.07, -6.05, -10.79], ["Cu", -9.11, 2.89, -15.52], ["Cu", -9.15, 2.94, -13.13], ["W", -17.35, -2.29, -9.61], ["W", -9.67, -6.63, -7.2], ["W", -5.13, -3.82, -7.16], ["W", -18.71, 2.26, -4.76], ["W", -8.18, 6.78, -2.38], ["W", -6.83, 3.68, -2.39]]}, "run_times": ["relaxations with the learned potential PET-MAD, and not DFT, 4 runs (210 atoms): 39 to 44 s each on 4 vCPUs (AMD EPYC).", "PBEsol relaxation, in VASP, 4 runs (210 atoms): 405 to 3,375 s each on 32 vCPUs (AMD EPYC, Intel Xeon).", "r²SCAN single point with optical matrix elements, in VASP, 6 runs (210 atoms): 1,344 to 4,045 s each on 32 vCPUs (AMD EPYC, Intel Xeon).", "PBEsol single point with optical matrix elements, in VASP, 6 runs (210 atoms): 1,270 to 1,662 s each on 32 vCPUs (AMD EPYC, Intel Xeon).", "LDA single point with optical matrix elements, in VASP, 6 runs (210 atoms): 1,351 to 3,916 s each on 32 vCPUs (AMD EPYC)."]}